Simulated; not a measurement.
{"formula": "HfGeS", "space_group": "P4/nmm", "property": "band gap", "method": {"name": "HSE06, without phonons or spin–orbit coupling, but for the values that name the coupling", "program": "dft", "known_error": "In our tests HSE06 closed several narrow gaps, of up to 0.3 eV, and an optical one of 0.75 eV. A zero can also be false where the real crystal has a lower symmetry."}, "notes": ["The calculation keeps the crystal's symmetry, so it could miss a gap that needs orbitals or charges to order, or atoms to pair."], "values": {"band_gap_eV": 0.0, "band_gap_with_spin_orbit_eV": 0.0}, "structure": {"origin_choice": 2, "cell": {"a": 3.621, "c": 7.95}, "sites": [["Hf", "2c", 0.25, 0.25, 0.2736], ["Ge", "2a", 0.75, 0.25, 0], ["S", "2c", 0.25, 0.25, 0.6201]], "relaxed_in": "r²SCAN", "starting_structure": "a measured one from the Crystallography Open Database"}, "ground_state": {"method": "r²SCAN", "program": "dft", "energy_above_hull_meV_per_atom": 0, "band_gap_eV": 0.0, "band_gap_with_spin_orbit_eV": 0.0, "magnetic_order": "none"}, "notes_on_the_results": {"notes": ["The valence and conduction bands overlap, by at least 0.41 eV.", "When HSE06 is made self-consistent with spin–orbit coupling, any gap is still under 0.05 eV."]}, "run_times": {"this_property": ["HSE06 single point with band energies (6 atoms, 144 k-points, bands at 10 k-points): 63 s on 16 vCPUs (AMD EPYC).", "HSE06+SOC single point with band energies (6 atoms, 144 k-points, bands at 2 k-points): 2.4 min on 16 vCPUs (AMD EPYC).", "Together these used 55 vCPU-minutes."]}}